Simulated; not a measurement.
{"formula": "MgCrCl4", "space_group": "C2/c", "property": "Bader charges", "method": {"name": "r²SCAN+U+rVV10 (U = 1 eV on Cr), with Bader's analysis of the density", "program": "our DFT code", "known_error": "In our tests on over 100 crystals, our DFT code's and VASP's mean charges of an element differed by 0.01 e in the median, and by about 0.3 e at most, in perchlorates, where our DFT code's match a calculation with all the electrons."}, "notes": ["A Bader charge is not an oxidation state: in a salt it's usually smaller, and in an alloy it also counts how the atoms share the space.", "Our own script averages the atoms' charges, and gives any maximum of the density on a bond between two like atoms of a non-metal or metalloid to those atoms.", "The remaining notes are on the crystal's structure and ground state.", "In our tests on five chlorides and bromides, the gap in r²SCAN with a U was up to 1.5 eV too narrow.", "r²SCAN+U+rVV10 can choose the wrong magnetic order, or give one to a crystal that really has none."], "structure": {"cell": {"a": 15.53, "b": 3.685, "c": 12.487, "beta": 131.54}, "sites": [["Mg", "4e", 0, 0.4595, 0.25], ["Cr", "4a", 0, 0, 0], ["Cl", "8f", 0.1153, 0.0394, 0.9324], ["Cl", "8f", 0.1213, 0.4291, 0.189]], "relaxed_in": "r²SCAN+U+rVV10 (U = 1 eV on Cr)", "starting_structure": "a calculated one from the Alexandria database"}, "values": {"mean_charges_e": {"Mg": 1.74, "Cr": 1.38, "Cl": -0.78}, "mean_basin_volumes_Å3": {"Mg": 5.5, "Cr": 11.5, "Cl": 29.1}}, "ground_state": {"method": "r²SCAN+U+rVV10", "program": "our DFT code", "energy_above_hull_meV_per_atom": 9, "magnetic_order": "antiferromagnetic"}, "run_times": {"this_property": ["Our DFT code, r²SCAN+U+rVV10 single point with Bader charges (24 atoms, 72 k-points, spin-polarised): 35 s on 16 vCPUs (AMD EPYC)."]}}